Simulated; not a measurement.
{"formula": "FeOTe", "space_group": "Pmma", "property": "altermagnetism and spin splitting", "method": {"name": "r²SCAN+rVV10", "program": "dft", "known_error": "Its classing of a given order agreed with a second analysis for all 137 antiferromagnets in our tests, so it is as sure as the calculated order and structure."}, "notes": ["These values belong to the calculated collinear order, which may well not be the real one, and another order would have others.", "In the calculated order, spins are opposed in all of the Fe–Fe pairs at 2.94 Å and in none at 2.97 Å. The real crystal's pattern can be another.", "The values leave out spin–orbit coupling.", "The remaining notes are on the crystal's structure and ground state.", "Without a U, r²SCAN+rVV10 can turn an insulating oxide or halide with moments into a metal.", "r²SCAN+rVV10 can give a metal moments that are too large, or that the real one lacks, and can choose the wrong order."], "caution": "The crystal's structure or ground state is in some doubt; see the notes after the results.", "structure": {"cell": {"a": 4.43, "b": 5.801, "c": 3.903}, "sites": [["Fe", "2e", 0.25, 0, 0.2468], ["O", "2e", 0.25, 0, 0.7473], ["Te", "2f", 0.25, 0.5, 0.2502]], "relaxed_in": "r²SCAN+rVV10", "starting_structure": "a calculated one from the Alexandria database"}, "values": {"is_altermagnet": false, "largest_spin_moment_within_a_sphere_μB": 3.41}, "ground_state": {"method": "r²SCAN+rVV10", "program": "dft", "energy_above_hull_meV_per_atom": 216, "magnetic_order": "antiferromagnetic"}, "notes_on_the_results": {"notes": ["It isn't an altermagnet, since a translation takes one spin's atoms to the other's, which makes the two spins' bands the same at every k-point. None of the orders that were searched is one.", "The remaining notes are on the crystal's structure and ground state.", "The crystal's structure is within 0.1 Å of space group Cmmm.", "The crystal's relaxation began in space group P4/mmm with 3 atoms in the primitive cell, and didn't keep that symmetry.", "Another structure of this formula, one from Alexandria in space group Pm, lies 72 meV per atom below the crystal.", "Against the structure on which the magnetic orders were first compared, the lowest one's relaxation strains the crystal by up to 6.8%."]}}